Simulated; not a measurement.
{"formula": "FePd14Al", "space_group": "P4/mmm", "property": "orbital make-up of the electronic states", "method": {"name": "r²SCAN, with Löwdin's projections of the states", "program": "our DFT code", "known_error": "In our tests on 61 crystals, our DFT code and VASP agreed within 0.05 eV on a centre and 1 point on a share nine times in ten, but another choice of orbitals often changes a share by 10 to 60% of itself, and typically moves a centre by 0.1 eV, or by 0.3 for an early metal's d and 0.7 for a metal's p."}, "notes": ["Our DFT code projects the states on free atoms' orbitals, made orthogonal by Löwdin's method, and our own script averages over energy, so counts and shares are approximate.", "A shell's centre is the mean energy of the middle 80% of its filled states, over all its element's atoms, and its marks are the means around their 10% and 90% points. Its count includes its share of the bonds, so a formally empty shell has one too.", "Energies are from the Fermi level, and states are counted down to −12 eV, or −17 for Al 3p. A shell may have gaps between its marks, so its centre is a mean and needn't be a level. Weight in a distant band can pull a mark far out, and the centre too.", "Densities of states are of both spins, and are converged to about 5%, except beside narrow peaks and in dips. Those at the Fermi level are averaged over about 0.1 eV, so beside a steep edge they take in its tail.", "The rest of the states lies in shells that aren't named, such as most elements' outer s, or in no orbital, as between the atoms. Most metals' empty p shells aren't projected on, so their neighbours' counts and shares take in part of that weight.", "The remaining notes are on the crystal's structure and ground state.", "r²SCAN puts the magnetic metals Cr, Fe and Co too low in energy beside many of their compounds, so one that has been made can seem unstable, most of all where that element is among its competing phases.", "r²SCAN can give a metal moments that are too large, or that the real one lacks, and can choose the wrong order."], "values": {"filled_shells": {"Fe 3d": {"electrons_per_atom": 6.3, "centre_eV": -4.11, "lower_mark_eV": -5.5, "upper_mark_eV": -1.3}, "Pd 4d": {"electrons_per_atom": 9.3, "centre_eV": -2.68, "lower_mark_eV": -4.8, "upper_mark_eV": -0.6}, "Al 3p": {"electrons_per_atom": 2.0, "centre_eV": -4.0, "lower_mark_eV": -5.7, "upper_mark_eV": -1.3}}, "states_at_the_fermi_level_per_eV_per_atom": 0.95, "mean_states_per_eV_per_atom_in_ranges_from_the_fermi_level": {"−1.5 to 0 eV": 1.55, "−0.3 to 0 eV": 1.16, "0 to 0.3 eV": 0.77, "0 to 1.5 eV": 0.52}, "shares_at_the_fermi_level_percent": {"Pd 4d": 85, "Fe 3d": 4, "Al 3p": 1, "the rest": 9}, "states_at_the_fermi_level_per_eV_per_atom_of_its_element": {"Fe 3d": 0.64, "Pd 4d": 0.93, "Al 3p": 0.22}}, "structure": {"cell": {"a": 5.523, "c": 7.705}, "sites": [["Fe", "1a", 0, 0, 0], ["Pd", "1b", 0, 0, 0.5], ["Pd", "1d", 0.5, 0.5, 0.5], ["Pd", "2e", 0, 0.5, 0.5], ["Pd", "2f", 0, 0.5, 0], ["Pd", "8r", 0.2501, 0.2501, 0.2416], ["Al", "1c", 0.5, 0.5, 0]], "relaxed_in": "r²SCAN", "starting_structure": "a calculated one from the Alexandria database"}, "ground_state": {"method": "r²SCAN", "program": "our DFT code", "energy_above_hull_meV_per_atom": 22, "magnetic_order": "ferromagnetic"}, "notes_on_the_results": {"notes": ["Within 1.5 eV of the Fermi level the density of states, per eV and atom and averaged over about 0.1 eV, is highest (2.06) at the lower end of that range. Within 1.5 eV of the Fermi level it is lowest (0.30) at the upper end of that range."]}, "run_times": {"this_property": ["Our DFT code, r²SCAN single point with density of states (16 atoms, 245 k-points, 1,296-point k-mesh for the density of states, spin-polarised): 1.7 min on 16 vCPUs (Intel Xeon)."]}}